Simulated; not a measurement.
{"formula": "Ca2MgPd3", "space_group": "R-3m", "property": "optical response and colour of a metal", "method": {"name": "r²SCAN", "program": "dft", "known_error": "In our tests on 21 metals, its reflectance near 633 nm missed the measured one by 4 percentage points in the median, but by 19 to 28 in copper, TiN and AuAl₂, and in an earlier test by 38 in VN."}, "notes": ["The spectrum is that of independent particles, without local fields or spin–orbit coupling. The free electrons' damping isn't calculated, but taken as 0.1 eV. The transitions between bands are smeared by 0.1 eV, and their lifetimes, which would smooth peaks and dips, are left out.", "A reflectance is a flat surface's at normal incidence, and the colour is that of its mirror reflection in daylight. They and ε are means over polarisations. The film is free-standing and has that mean ε, and the sunlight is AM1.5G. The sphere is far smaller than the wavelength, and a value for a range is a mean over photon energy.", "The lowest plasmon is taken as the first energy at which ε₁ rises through zero with an ε₂ under 2, or under 5 if that zero is sharp. The strongest peak of energy loss can lie far higher. Over 8 eV ε₁ often grazes zero, so the plasmon can be many eV wide, and another zero could have counted. Its energy hasn't been tested against measurement."], "values": {"unscreened_plasma_energy_of_free_electrons_eV": 4.64, "least_unscreened_plasma_energy_over_polarisations_eV": 4.31, "polarisation_of_plasmon_and_onset": "along c", "lowest_plasmon_eV": 8.89, "interband_onset_eV": null, "reflectance_percent": {"450 nm": 48, "550 nm": 55, "633 nm": 66, "650 nm": 69}, "permittivity_at_633_nm": {"ε1": -9.2, "ε2": 11}, "interband_ε2": {"0.5 eV": 24, "0.75 eV": 53, "1 eV": 37, "1.25 eV": 33, "1.5 eV": 24, "2 eV": 10, "3 eV": 7.3, "5 eV": 5.5}, "plasmonic_quality_−ε1/ε2_at_633_nm": 0.87, "colour_CIELAB": {"L*": 79, "a*": 6, "b*": 7, "C*": 9}, "sunlight_absorbed_by_an_opaque_piece_percent": 35, "daylight_through_a_10_nm_film_percent": 41, "width_of_hyperbolic_range_eV": 0.0, "absorption_of_a_small_sphere_in_water_um2_per_um3": {"400 to 700 nm": 28, "700 to 1350 nm": 4.1}, "mean_interband_ε2_from_800_to_2500_nm": 36}, "structure": {"cell": {"a": 5.721, "c": 12.486}, "sites": [["Ca", "6c", 0, 0, 0.3728], ["Mg", "3a", 0, 0, 0], ["Pd", "9d", 0.5, 0, 0.5]], "relaxed_in": "r²SCAN", "starting_structure": "a calculated one from the Alexandria database"}, "ground_state": {"method": "r²SCAN", "program": "dft", "energy_above_hull_meV_per_atom": 0, "magnetic_order": "none"}, "notes_on_the_results": {"notes": ["The free electrons' plasma energy is 4.64 eV (4.3 across c and 5.2 along c). The plasmon is given for light polarised along c, where the crystal conducts best. That polarisation's ε₁ first rises through zero at 2.37 eV, but with an ε₂ of 5.1 that is too damped to count as a plasmon. The lowest zero that is sharp, or has little loss, is the plasmon at 8.89 eV. By axis, the lowest plasmons are: 7.47 eV (a zero at 0.63 eV is too damped) across c and none under 8 eV (a zero at 2.37 eV is too damped) along c.", "Up to 8 eV, the mean ε₂ of the transitions between bands has a local peak of 52 at 0.8 eV. For light polarised along c, the ε₂ of the transitions between bands is already over 1 at 0.3 eV, the lowest energy that is looked at, so no onset is given. A clear window, in which it stays under 1 just above the plasmon, is looked for only where the plasmon lies under 5 eV.", "At 633 nm, depending on the polarisation, it reflects 67% across c and 65% along c, a contrast of 3 points by the unrounded values.", "The absorption of a small sphere of it in water has no strong, clear peak between 0.5 and 5 eV, but rises to 86 μm² per μm³ by 5 eV. The sphere's plasmon needs ε₁ near −3.5 and a small ε₂.", "From 2.38 eV to 3.31 eV, ε₁ is negative for one polarisation and positive for another, and that is the widest of several such stretches. But to count as hyperbolic it has to be larger in size than ε₂ in both, and no such range is 0.05 eV wide. Within that stretch it comes nearest at 2.68 eV, where ε is −5.5 + 8.5i across c and 2.8 + 6.8i along c."]}, "run_times": {"this_property": ["r²SCAN single point with independent-particle optics (6 atoms, 8×8×8 k-mesh, 103 bands, k·p interpolation between the k-points): 60 s on 4 vCPUs (AMD EPYC)."]}}